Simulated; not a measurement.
{"formula": "FeNiSb6", "space_group": "C2/m", "property": "orbital make-up of the electronic states", "method": {"name": "r²SCAN, with Löwdin's projections of the states", "program": "our DFT code", "known_error": "In our tests on 61 crystals, our DFT code and VASP agreed within 0.05 eV on a centre and 1 point on a share nine times in ten, but another choice of orbitals often changes a share by 10 to 60% of itself, and typically moves a centre by 0.1 eV, or by 0.3 for an early metal's d and 0.7 for a metal's p."}, "notes": ["Our DFT code projects the states on free atoms' orbitals, made orthogonal by Löwdin's method, and our own script averages over energy, so counts and shares are approximate.", "A shell's centre is the mean energy of the middle 80% of its filled states, over all its element's atoms, and its marks are the means around their 10% and 90% points. Its count includes its share of the bonds, so a formally empty shell has one too.", "Energies are from the Fermi level, and states are counted down to −12 eV, or −17 for Sb 5s and Sb 5p. A shell may have gaps between its marks, so its centre is a mean and needn't be a level. Weight in a distant band can pull a mark far out, and the centre too.", "Densities of states are of both spins, and are converged to about 5%, except beside narrow peaks and in dips. Those at the Fermi level are averaged over about 0.1 eV, so beside a steep edge they take in its tail.", "The rest of the states lies in shells that aren't named, such as most elements' outer s, or in no orbital, as between the atoms. Most metals' empty p shells aren't projected on, so their neighbours' counts and shares take in part of that weight.", "These states are calculated without spin–orbit coupling, which would split Sb 5p."], "caution": "The crystal's structure or ground state is in some doubt; see the notes after the results.", "structure": {"cell": {"a": 12.836, "b": 9.1, "c": 9.095, "beta": 134.85}, "sites": [["Fe", "4e", 0.25, 0.25, 0], ["Ni", "4f", 0.25, 0.25, 0.5], ["Sb", "4i", 0.1595, 0, 0.5027], ["Sb", "4i", 0.1725, 0, 0.8323], ["Sb", "8j", 0.0038, 0.3416, 0.6689], ["Sb", "8j", 0.1581, 0.1651, 0.1549]], "relaxed_in": "r²SCAN", "starting_structure": "a calculated one from the Materials Project"}, "values": {"filled_shells": {"Fe 3d": {"electrons_per_atom": 7.2, "centre_eV": -1.28, "lower_mark_eV": -3.1, "upper_mark_eV": -0.5}, "Ni 3d": {"electrons_per_atom": 8.9, "centre_eV": -2.51, "lower_mark_eV": -3.7, "upper_mark_eV": -1.6}, "Sb 5s": {"electrons_per_atom": 1.7, "centre_eV": -9.29, "lower_mark_eV": -11.7, "upper_mark_eV": -4.9}, "Sb 5p": {"electrons_per_atom": 3.3, "centre_eV": -3.12, "lower_mark_eV": -7.4, "upper_mark_eV": -0.9}}, "states_at_the_fermi_level_per_eV_per_atom": 0.003, "mean_states_per_eV_per_atom_in_ranges_from_the_fermi_level": {"−1.5 to 0 eV": 0.83, "−0.3 to 0 eV": 0.13, "0 to 0.3 eV": 0.025, "0 to 1.5 eV": 0.38}, "shares_at_the_fermi_level_percent": {"Sb 5p": 42, "Fe 3d": 27, "Ni 3d": 17, "Sb 5s": 10, "the rest": 5}, "states_at_the_fermi_level_per_eV_per_atom_of_its_element": {"Fe 3d": 0.007, "Ni 3d": 0.005, "Sb 5s": 0.0, "Sb 5p": 0.002}}, "ground_state": {"method": "r²SCAN", "program": "our DFT code", "energy_above_hull_meV_per_atom": 0, "magnetic_order": "none"}, "notes_on_the_results": {"notes": ["Within 1.5 eV of the Fermi level the density of states, per eV and atom and averaged over about 0.1 eV, is highest (1.16) at −0.90 eV. Within 1.5 eV of the Fermi level it is lowest (0.003) at the Fermi level.", "The remaining notes are on the crystal's structure and ground state.", "The ground state's bands, in r²SCAN, touch or overlap only slightly, and that functional can close a real gap."]}, "run_times": {"this_property": ["Our DFT code, r²SCAN single point with density of states (16 atoms, 6×6×6 k-mesh, 10×10×10 k-mesh for the density of states): 95 s on 16 vCPUs (AMD EPYC)."]}}